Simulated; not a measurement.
{"material": "amorphous SiO₂/largely crystalline HfO₂ with an oxide layer of 50% Nb and 50% Tb", "family": "dipole layers between amorphous silica and largely crystalline hafnia", "design": {"dopant": "Nb", "codopant": "Tb", "share": 50}, "added_cations_1e14_per_cm2": {"Nb": 3.63, "Tb": 3.63}, "method": "Learned potentials made this structure. NEP89 quenched the two films, and PET-MAD relaxed them, and then, with every mass set to 25 u, melted the middle of the stack at 5000 K, held it at 3200 K for 4.5 ps, cooled it to 1400 K in 9 ps and then to 100 K, and relaxed it. r²SCAN in our DFT code at 500 eV (PAW, Γ point, dipole correction) then relaxed it for up to 12 steps, towards 0.12 eV/Å. Atoms tagged 0 stayed where the potentials put them, and those tagged 2 moved as one body. The undoped stacks' and crystalline oxides' values were calculated beforehand in our DFT code, with the same PAW files. A threshold shift is the vacuum step of a blank, which is the same stack with a layer of HfO₂, less this stack's. The learned potential is poor for open 4f shells, so it melted Y in place of Tb, and only the DFT relaxation tells the two apart. There Tb is trivalent, with its 4f electrons held in the core, so their levels are left out of the gap.", "check_against_measurements": "This method missed its check: for six elements, differences between mean shifts were 0.32 V off, where 0.25 was allowed and predicting no change gives 0.44. That supports a large change's direction, and not its size. The other quantities are unchecked. No measured shift was compared for Nb. No measured shift was compared for Tb.", "limits": "There is no silicon channel, gate metal or fixed charge, and the layer was put at the interface by hand. The potentials have no explicit long-range electrostatics. PET-MAD's energies favour large dipoles more than r²SCAN's do, so it probably exaggerates differences between layers. The slab's free faces can set its gap. The melt's height is fixed by an assumed volume for each oxide, which the added thickness mostly repeats.", "note": "This is one small glass. Its step scatters from glass to glass by 0.6 to 1.2 V, depending on the layer, so only the mean of many is a prediction. A state's shares are as our DFT code divides it among the atoms, and another division would give other shares.", "caution": "Some of these results are doubtful; see the notes after them.", "zero_of_the_shifts": "The blank only adds HfO₂ to HfO₂, which should shift nothing, yet its vacuum step lies 0.26 ± 0.05 V from that of the stack with no layer, for an unknown cause. So the zero of these shifts is unsure by about that much, and those from the blank were mostly more negative than the measured ones. This layer's mean shift is negative from the blank and positive from the stack with no layer, so the calculation doesn't show which way it moves a threshold.", "threshold_shift_of_all_cells_V": {"mean": -0.138, "standard_error": 0.072, "cells": 128, "mean_from_the_stack_with_no_layer": 0.127}, "r2SCAN": {"vacuum_step_hafnia_less_silica_eV": -0.252, "slab_gap_eV": 2.421, "highest_filled_state_shares": {"Si": 0.0, "O": 0.96, "Hf": 0.04, "Tb": 0.0, "Nb": 0.0}, "lowest_empty_state_shares": {"Si": 0.03, "O": 0.33, "Hf": 0.0, "Tb": 0.0, "Nb": 0.64}, "threshold_shift_V": -1.144, "largest_force_left_eV_per_angstrom": 0.11, "dopants": {"Nb": {"effective_coordination_number": 4.29, "oxygen_bond_angstrom": 1.882, "share_of_its_oxygens_on_Si": 0.41, "share_of_its_oxygens_on_Hf": 0.47}, "Tb": {"effective_coordination_number": 4.86, "oxygen_bond_angstrom": 2.207, "share_of_its_oxygens_on_Si": 0.53, "share_of_its_oxygens_on_Hf": 0.53}}, "Si_O_Si_bridges": 39, "oxygens_on_one_Si": 18, "O_O_bonds": 0}, "structure_from_the_learned_potentials": {"cell_angstrom": [10.5, 10.5, 29.0], "elements": "Si O O Si O O O O O O O O O O Si O O O O Si O Si O Si O O O Si O O Si O Si Si O O O O O Si O O Si Si Si Si Si O O O O O O Si Si O O O Si Si Si Si O O O O O O Si Si O O O O Hf O O Hf Hf O O Hf O O O O O Hf Hf O O Hf Hf O O Hf O O O O O Hf O O O Hf Hf Hf O O Hf O O O Hf O O O O O O O O Hf O Hf Hf Hf Hf O O O O O O O O Hf Hf Hf Hf O O O O O Tb Nb Tb Tb O O O O Tb O Nb O O Nb O O O Nb O O O O", "tags": "100111110011010010000000101011011001100100010100000110010011110011111001221221222221111112221121211121212221121212221122112211212111221212221111111111111111111111111111", "positions_angstrom": [[5.953, 4.416, 9.227], [6.033, 1.217, 6.056], [3.886, 8.082, 8.372], [3.508, 9.663, 14.392], [6.972, 5.094, 10.252], [1.095, 1.633, 12.009], [10.43, 10.092, 9.932], [6.696, 3.124, 8.521], [4.447, 2.524, 7.783], [1.002, 2.716, 5.019], [3.262, 0.728, 14.661], [7.664, 1.551, 10.331], [8.086, 0.843, 7.742], [1.517, 7.644, 9.511], [3.244, 1.565, 8.312], [6.092, 9.52, 7.588], [2.375, 3.859, 11.499], [9.304, 9.105, 7.791], [6.905, 5.936, 5.784], [1.547, 9.244, 5.623], [5.449, 5.414, 8.035], [9.769, 4.477, 8.252], [0.288, 3.91, 7.152], [2.596, 6.413, 5.746], [6.394, 10.39, 12.126], [10.462, 9.365, 5.344], [7.892, 9.501, 10.092], [6.982, 0.121, 6.758], [5.113, 4.747, 13.249], [4.396, 2.146, 11.901], [2.14, 1.703, 5.634], [0.599, 4.173, 15.708], [4.322, 5.589, 14.382], [4.805, 9.402, 8.559], [7.857, 9.764, 5.69], [9.205, 3.09, 8.882], [0.816, 6.55, 11.733], [8.753, 5.523, 7.562], [1.642, 5.239, 5.148], [3.624, 3.012, 10.816], [5.622, 3.816, 5.883], [9.032, 7.354, 5.727], [8.516, 5.862, 5.998], [7.644, 0.189, 11.176], [4.952, 2.414, 6.232], [7.916, 2.126, 8.823], [9.152, 8.893, 6.155], [4.192, 6.049, 5.726], [2.104, 0.169, 5.082], [2.278, 7.878, 5.041], [9.487, 4.816, 5.137], [2.849, 2.004, 9.785], [0.888, 9.081, 12.525], [5.515, 5.344, 6.399], [2.284, 7.912, 8.123], [4.989, 9.56, 10.176], [2.138, 6.531, 7.301], [2.01, 1.713, 7.27], [9.267, 9.027, 9.379], [0.378, 6.679, 10.167], [1.269, 3.213, 12.481], [1.314, 2.758, 15.37], [3.814, 0.082, 8.15], [1.738, 9.137, 7.226], [0.086, 5.275, 9.434], [8.935, 0.226, 12.218], [4.594, 4.05, 10.063], [4.064, 9.449, 12.873], [5.264, 9.25, 11.756], [0.465, 4.179, 5.562], [3.65, 2.209, 5.284], [3.067, 6.286, 13.586], [7.333, 10.07, 23.914], [2.085, 3.059, 23.932], [10.257, 8.311, 19.559], [2.085, 10.064, 23.92], [4.529, 6.556, 23.981], [3.837, 0.636, 16.906], [5.958, 3.06, 22.44], [9.773, 3.063, 23.978], [7.333, 3.067, 23.908], [0.712, 10.065, 22.448], [9.774, 6.567, 23.972], [2.315, 2.363, 16.615], [0.932, 7.704, 17.941], [0.16, 10.086, 20.285], [0.754, 2.989, 20.336], [5.844, 1.368, 19.511], [6.943, 4.787, 19.571], [2.085, 6.567, 23.93], [4.529, 3.054, 23.976], [0.715, 3.066, 22.457], [10.138, 4.803, 19.949], [7.858, 0.698, 19.224], [10.098, 4.814, 22.162], [2.8, 8.302, 17.118], [2.121, 8.312, 21.968], [1.986, 10.159, 16.924], [9.32, 9.212, 18.037], [4.292, 9.282, 15.798], [7.37, 8.314, 21.963], [7.21, 6.653, 15.934], [10.096, 8.316, 22.156], [0.479, 6.608, 20.364], [2.124, 4.817, 21.975], [8.628, 8.315, 23.545], [3.377, 1.307, 23.553], [9.527, 1.47, 19.961], [6.542, 8.149, 18.403], [7.371, 4.822, 21.959], [2.01, 2.773, 18.676], [4.528, 10.057, 23.978], [3.908, 6.968, 18.35], [9.774, 10.065, 23.971], [8.624, 1.314, 23.542], [7.368, 1.315, 21.956], [2.217, 8.654, 14.618], [8.615, 5.901, 19.3], [10.097, 1.318, 22.158], [4.841, 1.308, 22.157], [3.872, 9.397, 18.4], [0.21, 1.63, 18.306], [4.847, 4.811, 22.165], [3.377, 8.306, 23.554], [3.969, 4.414, 15.485], [5.076, 8.205, 19.638], [8.625, 4.814, 23.545], [7.429, 9.658, 17.548], [5.959, 10.06, 22.446], [7.646, 3.407, 15.234], [5.256, 1.905, 15.742], [9.062, 5.903, 16.423], [2.121, 1.319, 21.968], [4.845, 8.308, 22.163], [2.538, 6.342, 16.388], [7.334, 6.566, 23.924], [5.855, 6.379, 20.299], [0.715, 6.565, 22.453], [5.964, 6.561, 22.451], [3.38, 4.808, 23.558], [0.548, 5.924, 16.811], [5.641, 10.05, 20.34], [8.226, 0.786, 16.379], [0.808, 4.604, 18.301], [5.773, 7.765, 11.924], [7.72, 6.084, 14.052], [10.443, 0.249, 16.667], [0.211, 0.043, 11.724], [6.595, 5.915, 12.147], [4.312, 2.618, 13.927], [3.492, 4.215, 18.391], [5.841, 0.507, 17.624], [6.792, 3.021, 18.074], [8.687, 3.348, 19.968], [9.294, 4.617, 14.436], [3.711, 1.624, 18.772], [6.984, 2.212, 16.439], [9.52, 7.576, 10.045], [0.333, 6.59, 14.579], [1.48, 7.279, 13.39], [6.114, 5.466, 17.571], [2.098, 3.093, 13.935], [0.212, 1.653, 15.071], [4.209, 5.41, 17.265], [7.529, 8.534, 15.903], [10.378, 3.907, 12.713], [5.88, 3.175, 20.36], [5.188, 6.584, 15.322]]}, "structure_after_r2SCAN": {"cell_angstrom": [10.5, 10.5, 29.0], "elements": "Si O O Si O O O O O O O O O O Si O O O O Si O Si O Si O O O Si O O Si O Si Si O O O O O Si O O Si Si Si Si Si O O O O O O Si Si O O O Si Si Si Si O O O O O O Si Si O O O O Hf O O Hf Hf O O Hf O O O O O Hf Hf O O Hf Hf O O Hf O O O O O Hf O O O Hf Hf Hf O O Hf O O O Hf O O O O O O O O Hf O Hf Hf Hf Hf O O O O O O O O Hf Hf Hf Hf O O O O O Tb Nb Tb Tb O O O O Tb O Nb O O Nb O O O Nb O O O O", "tags": "100111110011010010000000101011011001100100010100000110010011110011111001221221222221111112221121211121212221121212221122112211212111221212221111111111111111111111111111", "positions_angstrom": [[6.016, 4.409, 9.192], [6.033, 1.217, 6.056], [3.886, 8.082, 8.372], [3.602, 9.614, 14.35], [7.088, 5.06, 10.171], [1.22, 1.609, 11.952], [10.463, 10.099, 9.929], [6.725, 3.134, 8.424], [4.447, 2.524, 7.783], [1.002, 2.716, 5.019], [3.424, 0.684, 14.607], [7.614, 1.58, 10.3], [8.086, 0.843, 7.742], [1.516, 7.657, 9.503], [3.244, 1.565, 8.312], [6.092, 9.52, 7.588], [2.496, 3.864, 11.475], [9.304, 9.105, 7.791], [6.905, 5.936, 5.784], [1.547, 9.244, 5.623], [5.449, 5.414, 8.035], [9.769, 4.477, 8.252], [0.288, 3.91, 7.152], [2.596, 6.413, 5.746], [6.436, 10.393, 12.118], [10.462, 9.365, 5.344], [7.933, 9.534, 10.094], [6.982, 0.121, 6.758], [5.224, 4.784, 13.141], [4.504, 2.109, 11.851], [2.14, 1.703, 5.634], [0.766, 4.137, 15.638], [4.453, 5.612, 14.298], [4.805, 9.402, 8.559], [7.857, 9.764, 5.69], [9.219, 3.085, 8.882], [0.856, 6.526, 11.714], [8.753, 5.523, 7.562], [1.642, 5.239, 5.148], [3.72, 2.993, 10.797], [5.622, 3.816, 5.883], [9.032, 7.354, 5.727], [8.516, 5.862, 5.998], [7.675, 0.231, 11.166], [4.952, 2.414, 6.232], [7.921, 2.134, 8.798], [9.152, 8.893, 6.155], [4.192, 6.049, 5.726], [2.104, 0.169, 5.082], [2.278, 7.878, 5.041], [9.487, 4.816, 5.137], [2.888, 2.006, 9.786], [0.85, 9.062, 12.522], [5.515, 5.344, 6.399], [2.284, 7.912, 8.123], [5.026, 9.546, 10.163], [2.138, 6.531, 7.301], [2.01, 1.713, 7.27], [9.299, 9.039, 9.386], [0.393, 6.681, 10.168], [1.399, 3.186, 12.442], [1.468, 2.714, 15.316], [3.814, 0.082, 8.15], [1.738, 9.137, 7.226], [0.093, 5.284, 9.42], [8.978, 0.343, 12.176], [4.684, 4.026, 10.037], [4.112, 9.359, 12.816], [5.338, 9.229, 11.734], [0.465, 4.179, 5.562], [3.65, 2.209, 5.284], [3.176, 6.318, 13.544], [7.748, 10.027, 23.797], [2.5, 3.016, 23.814], [10.357, 8.179, 19.55], [2.5, 10.021, 23.802], [4.943, 6.513, 23.863], [4.045, 0.576, 16.853], [6.372, 3.016, 22.323], [10.187, 3.02, 23.86], [7.747, 3.023, 23.79], [1.127, 10.021, 22.331], [10.189, 6.523, 23.854], [2.503, 2.328, 16.527], [1.061, 7.662, 17.861], [0.328, 9.999, 20.18], [1.068, 2.964, 20.237], [6.082, 1.326, 19.42], [7.303, 4.757, 19.424], [2.499, 6.523, 23.813], [4.943, 3.011, 23.858], [1.129, 3.022, 22.34], [10.478, 4.797, 19.872], [8.105, 0.719, 19.105], [10.512, 4.771, 22.045], [2.967, 8.259, 17.156], [2.536, 8.269, 21.851], [2.207, 10.124, 16.924], [9.488, 9.132, 17.999], [4.409, 9.193, 15.73], [7.784, 8.27, 21.846], [7.395, 6.645, 15.875], [10.51, 8.272, 22.039], [0.879, 6.578, 20.257], [2.539, 4.773, 21.858], [9.042, 8.271, 23.428], [3.792, 1.264, 23.436], [9.773, 1.428, 19.889], [6.713, 8.077, 18.217], [7.786, 4.779, 21.842], [2.247, 2.735, 18.571], [4.942, 10.013, 23.861], [4.131, 6.912, 18.323], [10.189, 10.021, 23.854], [9.039, 1.271, 23.425], [7.782, 1.272, 21.839], [2.265, 8.673, 14.563], [8.987, 6.023, 19.288], [10.511, 1.274, 22.041], [5.256, 1.264, 22.039], [4.11, 9.357, 18.372], [0.433, 1.587, 18.233], [5.261, 4.767, 22.048], [3.791, 8.263, 23.436], [4.114, 4.425, 15.39], [5.342, 8.148, 19.567], [9.039, 4.771, 23.428], [7.651, 9.601, 17.443], [6.373, 10.017, 22.328], [7.695, 3.216, 14.974], [5.378, 1.852, 15.719], [9.202, 5.797, 16.384], [2.536, 1.276, 21.851], [5.259, 8.265, 22.045], [2.729, 6.326, 16.359], [7.749, 6.522, 23.807], [6.224, 6.341, 20.186], [1.13, 6.522, 22.336], [6.378, 6.517, 22.333], [3.794, 4.764, 23.441], [0.718, 5.904, 16.729], [5.993, 9.989, 20.226], [8.423, 0.714, 16.27], [1.066, 4.563, 18.191], [5.926, 7.773, 11.881], [7.9, 6.023, 14.012], [10.647, 0.153, 16.635], [0.254, 0.059, 11.722], [6.781, 5.914, 12.098], [4.476, 2.619, 13.904], [3.751, 4.162, 18.277], [6.077, 0.468, 17.537], [7.094, 3.028, 17.908], [9.007, 3.376, 19.799], [9.392, 4.475, 14.422], [3.961, 1.597, 18.686], [7.153, 2.11, 16.33], [9.534, 7.58, 10.045], [0.464, 6.576, 14.57], [1.566, 7.28, 13.357], [6.347, 5.439, 17.464], [2.244, 3.035, 13.875], [0.363, 1.61, 15.025], [4.43, 5.398, 17.183], [7.794, 8.511, 15.78], [10.506, 3.877, 12.662], [6.264, 3.148, 20.235], [5.369, 6.571, 15.23]]}, "notes_on_the_results": {"known_limit": "Where our DFT code holds a lanthanide's 4f shell in the core, it uses pslibrary's PAW files with an added f projector. That projector was set by agreement with VASP, so a repeat in VASP isn't wholly independent. "}, "run_times": ["melt and quench of 2 cells with the learned potential PET-MAD, 64 runs (168 atoms): 2,110 to 5,756 s each on 4 vCPUs (AMD EPYC, Intel Xeon).", "r²SCAN relaxation in our DFT code, 128 runs (168 atoms): 141 to 1,227 s each on 16 vCPUs (AMD EPYC, Intel Xeon).", "HSE06 single point in our DFT code, 4 runs (168 atoms): 643 to 1,823 s each on 16 vCPUs (AMD EPYC, Intel Xeon)."]}